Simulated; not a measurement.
{"series": "Loss of SH from Ge(SH)Z3 as a radical, in the gas", "what_changes": "the ligand Z, which stays", "about": "These values are gathered from the members' own records, and the series may have further members that aren't given here. A pair of members is compared in the methods that have both. The methods disagree on it if two put it in opposite orders, each by more than any stated margin, and it's otherwise too close to tell if one is within that margin. Signs are counted likewise. A percentage is null where the mean size is within the margin. Agreement between methods doesn't show that they're right.", "quantities": [{"quantity": "the reaction's enthalpy at 298 K, in kJ/mol", "methods_and_checks": ["Single points, in Gaussian bases, on PBE0-D3(BJ) structures, with shared vibrational and spin–orbit terms. CCSD(T) is in a triple-zeta basis, with MP2's correction to quadruple zeta. A member may never have been made. The check that follows covers only the members that are marked as within it. On 36 measured main-group bond enthalpies (nearly all to H, halogens or alkyls, and none of them to Ga or In), ωB97M-V is off by a mean of 10 kJ/mol (3.1%), and passes the marks that were set beforehand."], "members": [{"member": "GeH3(SH) (Z = H)", "ωB97M-V": 322.1, "PBE0-D3(BJ)": 321.9, "r²SCAN-D4": 314.1, "ωB97M(2)": 327.5, "CCSD(T)": 321.7}, {"member": "GeMe3(SH) (Z = Me)", "ωB97M-V": 348.4, "PBE0-D3(BJ)": 346.0, "r²SCAN-D4": 338.9, "ωB97M(2)": 354.0, "CCSD(T)": 349.1}, {"member": "GeCl3(SH) (Z = Cl)", "ωB97M-V": 302.3, "PBE0-D3(BJ)": 299.3, "r²SCAN-D4": 290.3, "ωB97M(2)": 312.4, "CCSD(T)": 309.1}, {"member": "Ge(SH)4 (Z = SH, sulfanyl)", "ωB97M-V": 299.0, "PBE0-D3(BJ)": 295.5, "r²SCAN-D4": 285.1, "ωB97M(2)": 307.7, "CCSD(T)": 302.2}], "agreement": {"margin": 4.0, "all methods": {"on_each_member's_sign": {"agree": 4, "disagree": 0}, "on_each_pair's_order": {"agree": 5, "disagree": 0, "too_close_to_tell": 1}}, "PBE0-D3(BJ) against ωB97M-V": {"on_each_member's_sign": {"agree": 4, "disagree": 0}, "on_each_pair's_order": {"agree": 5, "disagree": 0, "too_close_to_tell": 1}, "mean_difference": -2.28, "mean_absolute_difference_as_percent_of_the_mean_size": 0.7, "mean_absolute_difference_in_changes_between_members_as_percent_of_their_mean_size": 6.2}, "r²SCAN-D4 against ωB97M-V": {"on_each_member's_sign": {"agree": 4, "disagree": 0}, "on_each_pair's_order": {"agree": 5, "disagree": 0, "too_close_to_tell": 1}, "mean_difference": -10.8, "mean_absolute_difference_as_percent_of_the_mean_size": 3.4, "mean_absolute_difference_in_changes_between_members_as_percent_of_their_mean_size": 12.0}, "ωB97M(2) against ωB97M-V": {"on_each_member's_sign": {"agree": 4, "disagree": 0}, "on_each_pair's_order": {"agree": 5, "disagree": 0, "too_close_to_tell": 1}, "mean_difference": 7.45, "mean_absolute_difference_as_percent_of_the_mean_size": 2.3, "mean_absolute_difference_in_changes_between_members_as_percent_of_their_mean_size": 10.2}, "CCSD(T) against ωB97M-V": {"on_each_member's_sign": {"agree": 4, "disagree": 0}, "on_each_pair's_order": {"agree": 5, "disagree": 0, "too_close_to_tell": 1}, "mean_difference": 2.58, "mean_absolute_difference_as_percent_of_the_mean_size": 0.9, "mean_absolute_difference_in_changes_between_members_as_percent_of_their_mean_size": 14.3}}}, {"quantity": "the length of the bond that breaks, in Å", "methods_and_checks": ["Relaxed in PBE0-D3(BJ), in the DFT code. On 33 measured gas-phase bond lengths, PBE0-D3(BJ) is off by a mean of 0.009 Å (0.5%), and passes the marks that were set beforehand."], "members": [{"member": "GeH3(SH) (Z = H)", "PBE0-D3(BJ)": 2.222}, {"member": "GeMe3(SH) (Z = Me)", "PBE0-D3(BJ)": 2.242}, {"member": "GeCl3(SH) (Z = Cl)", "PBE0-D3(BJ)": 2.184}, {"member": "Ge(SH)4 (Z = SH, sulfanyl)", "PBE0-D3(BJ)": 2.213}]}]}